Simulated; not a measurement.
{"formula": "Ba2Sr6PdPt", "space_group": "Fm-3m", "property": "Bader charges", "method": {"name": "r²SCAN, with Bader's analysis of the density", "program": "our DFT code", "known_error": "In our tests on over 100 crystals, our DFT code's and VASP's mean charges of an element differed by 0.01 e in the median, and by about 0.3 e at most, in perchlorates, where our DFT code's match a calculation with all the electrons."}, "notes": ["A Bader charge is not an oxidation state: in a salt it's usually smaller, and in an alloy it also counts how the atoms share the space.", "Our own script averages the atoms' charges, and gives any maximum of the density on a bond between two like atoms of a non-metal or metalloid to those atoms.", "Electrons between the atoms, as in an electride, count as an atom's unless the density has a maximum there.", "The values leave out spin–orbit coupling."], "caution": "Some of these results are doubtful; see the notes after them.", "structure": {"cell": {"a": 12.258}, "sites": [["Ba", "8c", 0.25, 0.25, 0.25], ["Sr", "24e", 0.2524, 0, 0], ["Pd", "4a", 0, 0, 0], ["Pt", "4b", 0.5, 0.5, 0.5]], "relaxed_in": "r²SCAN", "starting_structure": "a calculated one from the Alexandria database"}, "values": {"mean_charges_e": {"Ba": null, "Sr": null, "Pd": -2.45, "Pt": -2.69}, "mean_basin_volumes_Å3": {"Ba": 57.0, "Sr": 33.6, "Pd": 59.9, "Pt": 60.3}, "electrons_outside_the_atoms_per_formula_unit": null}, "ground_state": {"method": "r²SCAN", "program": "our DFT code", "energy_above_hull_meV_per_atom": 31, "magnetic_order": "ferromagnetic"}, "notes_on_the_results": {"notes": ["The density has maxima away from the nuclei, whose 0.97 electrons per formula unit belong to no atom.", "Some are so faint that a small change of the density could remove them. Ba has +0.32 e with them and about +0.16 without and Sr has +0.91 e with them and about +0.81 without, so these charges are not settled.", "The basins leave out 5% of the cell, where the density is under 0.001 electrons per bohr³ or belongs to no atom.", "The remaining notes are on the crystal's structure and ground state.", "DFT often gives a metal weak moments that the real one lacks, so this one's may not be real."]}, "run_times": {"this_property": ["Our DFT code, r²SCAN single point with Bader charges, 2 runs (10 atoms, 6×6×6 k-mesh, spin-polarised): 96 s to 1.9 min each on 4 vCPUs (AMD EPYC)."]}}